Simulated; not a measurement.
{"formula": "Sr2YAsO6", "space_group": "R-3", "property": "relaxed structure and formation energy", "method": {"name": "r²SCAN", "program": "dft", "known_error": "On oxides and halides in our tests, it missed measured formation enthalpies by 0.07 eV per atom and volumes by 1% on average. Its competing phases and elements may have used any of our builds. Put on one zero, their energies agreed within 0.13 meV per atom in nine of ten, but about one magnetic run in fifty ended in another state."}, "notes": ["A learned potential took the relaxation's first steps, and DFT finished it. No distortion of lower symmetry was looked for, except any that an order of spins or orbitals brings, so the crystal may be unstable against one.", "The hull is built from a list of measured and predicted phases of these elements, in the same method. Most of those were relaxed by a learned potential and then loosely by DFT, which in a few left the potential's cell as it was.", "In our tests the cohesive energies of 22 transition metals missed by 0.4 eV per atom on average, and a compound carries its elements' errors in proportion.", "Our list of phases has no other structure of this formula, so none was compared.", "The gap in r²SCAN is typically 20 to 30% too narrow, by our tests."], "values": {"formation_energy_eV_per_atom": -2.847, "energy_above_hull_meV_per_atom": 60, "cohesive_energy_eV_per_atom": 5.61, "band_gap_eV": 4.57, "gap_is_direct": true, "least_direct_gap_eV": 4.57, "density_g_per_cm3": 5.59, "volume_Å3_per_atom": 12.93, "magnetic_order": "none", "dimensions_of_bonding": 3, "is_polar": false, "nearest_neighbours_Å": {"As–O": 1.84, "Y–O": 2.2, "Sr–O": 2.61}, "neighbours": {"Sr": "12 O at 2.61 to 3.10 Å [distorted SrO₁₂ cuboctahedron]", "Y": "6 O at 2.20 Å [YO₆ octahedron]", "As": "6 O at 1.84 Å [AsO₆ octahedron]", "O": "1 As at 1.84 Å, 1 Y at 2.20 Å and 4 Sr at 2.61 to 3.10 Å"}, "shortest_distances_of_other_pairs_Å": {"Sr–As": 3.43, "Sr–Y": 3.47, "Sr–Sr": 3.99}, "lowest_mixture_of_other_formulas": [{"formula": "Sr3(AsO4)2", "space_group": "R-3m", "share_of_atoms": 0.65, "formation_energy_eV_per_atom": -2.519, "structure_is_from": "the Materials Project"}, {"formula": "SrY2O4", "space_group": "Pnma", "share_of_atoms": 0.35, "formation_energy_eV_per_atom": -3.626, "structure_is_from": "the Materials Project"}], "energy_above_that_mixture_meV_per_atom": 60}, "structure": {"cell": {"a": 5.697, "c": 13.804}, "sites": [["Sr", "6c", 0, 0, 0.2516], ["Y", "3a", 0, 0, 0], ["As", "3b", 0, 0, 0.5], ["O", "18f", 0.0321, 0.4723, 0.2434]], "relaxed_in": "r²SCAN", "before_relaxation": {"source": "a calculated one from the Alexandria database", "space_group": "R-3", "cell": {"a": 5.768, "c": 13.95}, "sites": [["Sr", "6c", 0, 0, 0.2523], ["Y", "3a", 0, 0, 0], ["As", "3b", 0, 0, 0.5], ["O", "18f", 0.0318, 0.4665, 0.2439]]}}, "notes_on_the_results": {"notes": ["Through its 12 O, Sr shares faces with 6 Sr, 4 Y and 4 As, and corners with 12 Sr. Through its 6 O, Y shares faces with 8 Sr, and corners with 6 As. Through its 6 O, As shares faces with 8 Sr, and corners with 6 Y.", "The formation energy is relative to fcc Sr (ferromagnetic in r²SCAN, unlike the real metal; the moments lower that metal by about 8 meV per Sr atom), hcp Y (ferromagnetic in r²SCAN, unlike the real metal; the moments lower that metal by about 40 meV per Y atom), black As (not its usual form) and O₂ molecules.", "No moments survive from a start with parallel spins.", "The band gap is direct, at the zone-boundary point k = (0, 0.5, 1). Here k is in the reciprocal axes of the conventional cell."]}, "run_times": {"relaxation_and_ground_state": ["The learned potential PET-MAD, first guess at the structure, which DFT may not use (10 atoms): 15 s on 4 vCPUs (AMD EPYC).", "r²SCAN single point, 2 runs (10 atoms): 8 s (4×4×4 k-mesh, spin-polarised) and 10 s (7×7×7 k-mesh) on 4 vCPUs (AMD EPYC).", "r²SCAN relaxation (10 atoms, 4×4×4 k-mesh, 5 steps): 10 s on 4 vCPUs (AMD EPYC).", "r²SCAN single point with band energies, 2 runs (10 atoms, 4×4×4 k-mesh): 7 s (bands at 9 k-points) and 12 s (bands at 89 k-points) on 4 vCPUs (AMD EPYC).", "Together these used 4.1 vCPU-minutes."]}}